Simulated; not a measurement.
{"formula": "HgIn2Te4", "space_group": "I-4", "property": "the band gap in LAK, TASK, mTASK or HLE17, semilocal stand-ins for a hybrid", "method": {"name": "a meta-GGA made for gaps, starting from the crystal as relaxed in r²SCAN+rVV10", "program": "VASP 6.6.1", "settings": {"functional": "LAK"}, "run_in": "LAK", "in_general": "Each meta-GGA is self-consistent on the ground state's structure and magnetic order, without spin–orbit coupling. In our tests against measured gaps, mean errors for s–p semiconductors and wide-gap insulators were: TASK +0.1 and −0.5 eV, mTASK +0.4 and +0.5, LAK −0.2 and −2.4, HLE17 −0.3 and −1.7, and r²SCAN −0.6 and −2.5. All were low for oxides with empty d shells, and TASK averaged −0.7 in oxides and fluorides. VASP gives the levels, and our own scripts find the band edges. Any check in GPAW calls Libxc through a wrapper of our own for LAK and HLE17, and makes some of its PAW files afresh.", "caveats": ["Two orderings of Hg and In have been reported. This is the one in I-4, and the one in I-42m is calculated apart."]}, "values": {"band_gap_in_LAK_in_eV": 1.14, "excess_of_the_least_direct_gap_over_the_band_gap_in_LAK_in_eV": 0}, "structure": {"cell": {"a": 6.284, "c": 12.457}, "sites": [["Hg", "2a", 0, 0, 0], ["In", "2b", 0, 0, 0.5], ["In", "2c", 0, 0.5, 0.25], ["Te", "8g", 0.2221, 0.2732, 0.6383]], "relaxed_in": "r²SCAN+rVV10", "starting_structure": "a measured one from the Crystallography Open Database"}, "notes_on_the_results": {"notes": ["Band gap in LAK, by VASP, on the structure that r²SCAN+rVV10 gave: 1.14 eV, direct, at Γ.", "Band gap in r²SCAN+rVV10 itself, by our DFT code in the ground state: 0.96 eV, direct, at Γ."]}, "run_times": {"this_calculation": ["VASP, LAK ground state and band-edge search (7 atoms, 75 k-points): 3.1 min on 16 vCPUs (Intel Xeon)."]}}